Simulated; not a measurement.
{"formula": "LiY2PtO6", "space_group": "P2_1/c", "property": "effective masses", "method": {"name": "r²SCAN without spin–orbit coupling or phonons, as the bare bands' conductivity masses, averaged over each edge's carriers at 300 K", "program": "The DFT code and BoltzTraP2 26.3.1"}, "notes": ["A carrier's mass is the harmonic mean over directions.", "The distance to the next band is the least at one k-point, among the states within 0.1 eV of the edge.", "Spin–orbit coupling on its heavy atoms can change the masses markedly.", "The moments are held in their order, which a real crystal may have lost at 300 K. Another order, even of nearly the same energy, can halve or double a heavy mass.", "The remaining notes are on the crystal's structure and ground state.", "The ground state's band edges weren't searched for again with spin–orbit coupling, so its gap with that may be too wide. The ground state's two gaps alone don't show whether spin–orbit coupling has inverted the bands.", "r²SCAN can choose the wrong magnetic order, or give one to a crystal that really has none."], "caution": "Some of these results are doubtful; see the notes after them.", "values": {"electron_mass_mₑ": 3.5, "electron_masses_by_direction_mₑ": {"along b": 2.6, "at 11° from the normal to the ab plane": 3.1, "at 11° from a": 6.6}, "electron_density_of_states_mass_mₑ": 8.1, "effective_density_of_conduction_states_at_300_K_per_cm3": 5.8e+20, "distance_to_the_next_conduction_band_of_its_spin_eV": 0.0, "hole_mass_mₑ": 4.5, "hole_masses_by_direction_mₑ": {"at 7° from a": 3.9, "along b": 4.3, "at 7° from the normal to the ab plane": 5.4}, "hole_density_of_states_mass_mₑ": 8.5, "effective_density_of_valence_states_at_300_K_per_cm3": 6.2e+20, "distance_to_the_next_valence_band_of_its_spin_eV": 0.0}, "structure": {"cell": {"a": 5.278, "b": 5.711, "c": 9.067, "beta": 124.25}, "sites": [["Li", "2a", 0, 0, 0], ["Y", "4e", 0.2226, 0.0824, 0.7468], ["Pt", "2d", 0.5, 0, 0.5], ["O", "4e", 0.1316, 0.1854, 0.4419], ["O", "4e", 0.2671, 0.7041, 0.4389], ["O", "4e", 0.3709, 0.0402, 0.2516]], "relaxed_in": "r²SCAN", "starting_structure": "a calculated one from the Alexandria database"}, "ground_state": {"method": "r²SCAN", "program": "dft", "energy_above_hull_meV_per_atom": 29, "magnetic_order": "antiferromagnetic"}, "notes_on_the_results": {"notes": ["The gap of these bands, 0.11 eV, is well under HSE06's, 1.12, but HSE06 can overstate the gaps of such compounds, so either may be the nearer.", "The real crystal may be a metal, without these band edges.", "The magnetic cell is twice as large as the crystal's primitive cell. That folds the bands, so the next band can be the same one, brought from another wavevector.", "The remaining notes are on the crystal's structure and ground state.", "In r²SCAN, a gap as narrow as this crystal's is often half the real one, or less."], "on_the_method": {"known_error": "We have no test on magnets or on bands as narrow as its electrons' and holes', whose masses depend strongly on the functional, and whose real carriers often hop as small polarons."}}, "run_times": {"this_property": ["r²SCAN single point with band energies, 5 runs (40 atoms, 210 k-points, spin-polarised): from 1.9 min (bands at 39 k-points) to 4.0 min (bands at 320 k-points) on 16 vCPUs (Intel Xeon), summing to 15 min.", "BoltzTraP2, band interpolation and Boltzmann transport (40 atoms, 22 bands, 537 irreducible k-points): 7 s on 4 vCPUs (Intel Xeon).", "Together these used 4.0 vCPU-hours."]}}